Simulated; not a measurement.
{"formula": "La2CoIr3P4", "space_group": "P-4m2", "property": "plasma frequency and Fermi velocity", "method": {"name": "r²SCAN", "program": "The DFT code and BoltzTraP2 26.3.1", "known_error": "In our tests on 28 metals, its plasma frequencies missed the measured ones by 13% in the median and were mostly too high, most of all in the magnets Fe and FeSn, at 1.7 and 2.6 times the measured."}, "notes": ["BoltzTraP2 interpolated the bands from 1066 irreducible k-points. The sums over the Fermi surface are at 300 K, without spin–orbit coupling. The plasma frequency is Drude's, unscreened. All electrons are taken to have one mean free path λ, which isn't calculated. Correlations that make electrons heavier are left out.", "These are the figures of the magnetic order that is given, and can change much with that order.", "The remaining notes are on the crystal's structure and ground state.", "r²SCAN puts the magnetic metals Cr, Fe and Co too low in energy beside many of their compounds, so one that has been made can seem unstable, most of all where that element is among its competing phases.", "r²SCAN can give a metal moments that are too large, or that the real one lacks, and can choose the wrong order."], "structure": {"cell": {"a": 4.217, "c": 9.464}, "sites": [["La", "2g", 0, 0.5, 0.2545], ["Co", "1a", 0, 0, 0], ["Ir", "1b", 0.5, 0.5, 0], ["Ir", "2g", 0, 0.5, 0.6116], ["P", "1c", 0.5, 0.5, 0.5], ["P", "1d", 0, 0, 0.5], ["P", "2g", 0, 0.5, 0.8728]], "relaxed_in": "r²SCAN", "starting_structure": "a calculated one from the Alexandria database"}, "values": {"plasma_frequency_eV": 2.73, "rms_fermi_velocity_1e5_m_per_s": 3.29, "resistivity_times_mean_free_path_1e-16_ohm_m2": 26.0, "lowest_plasma_frequency_eV": 2.05, "highest_plasma_frequency_eV": 3.01, "resistivity_times_mean_free_path_along_best_axis_1e-16_ohm_m2": 22.1, "resistivity_times_mean_free_path_along_worst_axis_1e-16_ohm_m2": 40.4}, "ground_state": {"method": "r²SCAN", "program": "dft", "energy_above_hull_meV_per_atom": 29, "magnetic_order": "antiferromagnetic"}, "notes_on_the_results": {"notes": ["The plasma frequency is 3.01 eV in the ab plane and 2.05 along c, with a root mean square of 2.73. On their own k-mesh, these sums have 0.44 states per eV and atom at the Fermi level.", "The resistivity times λ is 22.1 × 10⁻¹⁶ Ω m² in the ab plane and 40.4 along c, with a harmonic mean of 26.0."]}, "run_times": {"this_property": ["r²SCAN single point with band energies, 12 runs (20 atoms, 288 k-points, spin-polarised): from 49 s (bands at 30 k-points) to 3.7 min (bands at 320 k-points) on 16 vCPUs, summing to 32 min.", "BoltzTraP2, band interpolation and Boltzmann transport, 5 runs (20 atoms): from 4 s (12 bands, 30 irreducible k-points) to 12 s (14 bands, 1,066 irreducible k-points) on 4 vCPUs (AMD EPYC), summing to 37 s.", "Together these used 8.4 vCPU-hours."]}}